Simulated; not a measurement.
{"title": "First ligand exchange, on β-Si₃N₄(0001) with 6.0 NH₂ and 6.0 NH per nm²: Sn(OMe)₄ monomer binds at N–H and loses OMe as MeOH", "sort": "first ligand exchange", "process": "Steps of this sort occur in a precursor's half-cycle of atomic layer deposition. These molecules and this surface are one of many combinations that were calculated for comparison, and need not be a working process.", "equation": "N–H* + Sn(OMe)₄ → N–Sn(OMe)₃* + MeOH", "notation": "A star marks what is bound to the surface. OMe is methoxo. Sn(OMe)₄ arrives as a monomer. Such compounds can form dimers or chains, and the energies leave out what it takes to part those.", "surface": "β-Si₃N₄(0001) with 6.0 NH₂ and 6.0 NH per nm²", "molecules": ["Sn(OMe)₄, tetramethoxotin", "MeOH, methanol"], "series": [{"series": "on several surfaces: Sn(OMe)₄ monomer binds at X–H and loses OMe as MeOH", "what_changes": "the surface", "here": "β-Si₃N₄(0001) with 6.0 NH₂ and 6.0 NH per nm²"}, {"series": "on β-Si₃N₄(0001) with 6.0 NH₂ and 6.0 NH per nm²: M(OMe)₄ binds at N–H and loses OMe as MeOH", "what_changes": "the central atom M", "here": "Sn (monomer)"}, {"series": "on β-Si₃N₄(0001) with 6.0 NH₂ and 6.0 NH per nm²: SnL₄ binds at N–H and loses L as HL", "what_changes": "the ligand L", "here": "OMe (monomer)"}], "method": {"slab": "The slab was cut from the bulk crystal, with five atomic planes. Its lowest layers are held at the bulk's places, and their cut bonds are capped with H. Its top was annealed with the learned potential PET-MAD-S 1.6, and r²SCAN+rVV10 then chose among several forms. The cell has r²SCAN+rVV10's own lattice constants. The crystal's own narrow channels run straight through the slab, to its held back. For this record DFT relaxed all but the 60 held atoms of the slab's 159 (Si₄₅N₆₉H₄₅), in a periodic cell of 13.16 by 13.16 Å at 120° (1.50 nm²) that is 27.5 Å high. Any DFT that went into making the slab beforehand, as for its lattice constants, was done in our DFT code, another plane-wave PAW code.", "dft": "Plane-wave PAW DFT in VASP 6.6.1, with a cutoff of 500 eV, the Γ point alone, Gaussian smearing of 0.01 eV and a dipole correction. Each gas is one molecule in a box, at the same cutoff. The PAW datasets are VASP's C_GW_new, H_GW, N_GW_new, O_GW_new, Si and Sn_d, whose projectors are applied in real space on slabs. Structures were converged on r²SCAN+rVV10's own forces, to 0.03 eV/Å unless a doubt says otherwise, by our optimiser, in which a learned potential only chooses the next point. Each energy is then a single point from a fresh start, with its total moment held at a whole number. Where a closed shell on a slab had orbitals that polarise easily, or a narrow gap, a start with opposed moments was tried too, and a triplet if that won, if the gap was narrow or, in r²SCAN+rVV10, if one atom had filled and empty levels close together. A molecule with a small gap was tried at other total moments. Other methods began from r²SCAN+rVV10's moments, and on a slab kept an open shell's total. The lowest state is given, and that search can miss a lower one. The values in HSE06-D3(BJ), rev-vdW-DF2 and RPBE are such single points on r²SCAN+rVV10's structures, and not those methods' own minima or saddles. RPBE has no dispersion term, so can put a state that dispersion binds, as it does a large adsorbed molecule, far too high. Short launches in RPBE start each run, seed its spins, and print the charges of r²SCAN+rVV10's orbitals, which they then hold still. Their energies and forces, of which VASP can warn, aren't used.", "search": "Paths were searched with the potential PET-MAD (PET-MAD-S 1.6, learned from r²SCAN without spin), with D3(BJ) added. From 18 choices of reacting atoms it relaxed 224 poses with the bonds half made, tried to climb from 32 of them to saddles, and drove the bonds from 20 other starts, and found 45 paths, repeats included. The choices were of these sorts: at an NH₂ bonded to one Si, with that group's own hydrogen; at an NH bonded to two Si, with that group's own hydrogen; at an NH₂ bonded to one Si, with the proton of a neighbour, an NH bonded to two Si; at an NH bonded to two Si, with the proton of a neighbour, an NH₂ bonded to one Si; at an NH bonded to two Si, with that group's own hydrogen, from a start that also touches an NH₂ bonded to one Si; at an NH₂ bonded to one Si, with that group's own hydrogen, from a start that also touches an NH bonded to two Si; at an NH₂ bonded to one Si, with that group's own hydrogen, from a start that also touches an NH₂ bonded to one Si. A second learned potential made 192 further searches for saddles and relaxed 200 poses of the adsorbed gas. 8 of the lowest paths were then tried in DFT. The record gives one that runs downhill from the gas if there is one, and otherwise the lowest, preferring those without side reactions. Each saddle has a negative curvature in DFT, and was followed down on both sides. A lower path, or another reaction altogether, may exist. Any barrier between the gas and the path's start wasn't searched for in DFT.", "clusters": "A value “on a cluster” is the slab's in HSE06-D3(BJ), plus the named method's less HSE06-D3(BJ)'s on C4H21N3O4Si2Sn, which is cut from each structure around the reacting atoms, with H on its 5 cut bonds. A gas is its own cluster. Those runs are PySCF's, all-electron and scalar-relativistic (X2C), with density fitting and no counterpoise correction. The functionals are in x2c-TZVPPall with added diffuse functions, and the VV10 and rVV10 terms are evaluated on densities that were converged without them. Whatever the cluster leaves out, such as most of a molecule's binding by dispersion, stays the hybrid's. As a test of the cut, the change from r²SCAN+rVV10 to HSE06-D3(BJ) in the barrier differs by 0.02 eV between cluster and slab, or 3% of that value. In six other cases, ωB97M-V's values on a cluster lay a mean 0.07 eV (6%) from its values on the whole slab in our DFT code, mostly binding more, and 0.19 eV (25%) for one adsorption.", "zero_point_terms": "They are harmonic, from the vibrations of 17 atoms at and around the reacting bonds, with all the others held. Each is for r²SCAN+rVV10's own states, and needn't suit a method whose value is between others. None is given for a value whose free molecule isn't wholly among those atoms. DFT's are from central differences of 0.03 Å, which soften the turning of an X–H, so that a free H₂'s or HF's reads up to about 200i cm⁻¹. "}, "known_errors": ["This sort of step missed our check against measurements. Against 4 measured apparent activation energies, of silanes with silica's OH and of water with Al–CH₃, with zero-point terms added, r²SCAN+rVV10 was off by 0.27 eV on average (31% of their mean size), and too low in 2. On the same structures the error was 0.26 eV (30%) in HSE06-D3(BJ), 0.28 eV (33%) in rev-vdW-DF2, 0.48 eV (56%) in RPBE. Of 5 differences over 0.3 eV between those cases, r²SCAN+rVV10 had the right sign in 3, and was off by 0.45 eV (55%) on average. One reference was measured in supercritical CO₂, and one is our slope through two measured rates. No barrier of a metal precursor, or on a nitride, was checked. As a rough test of energies, one molecule's ligand exchanges in r²SCAN+rVV10 released this share of a whole cycle's measured heat, which includes the film's condensation: 72% for Al₂O₃. These checks, and any counts of repeated searches, are from calculations in our DFT code, another code. On our DFT code's structures for 81 cases, VASP's barriers and energies differed from that code's by a mean 0.016 eV in r²SCAN+rVV10 (1.4% of their mean size), by 0.009 eV or less in HSE06-D3(BJ) and RPBE (under 1%), and by 0.031 eV in rev-vdW-DF2 (3%). In the 38 quickest of 64 cases that were repeated whole, r²SCAN+rVV10's values differed by a median 0.013 eV (1%). But three of those searches ended with another path or site, and had values up to fourfold, or 1.5 eV, apart.", "In 97 random steps of this kind, searched with one potential, a second search with twice the tries found a path more than 0.1 eV lower, or one with no barrier, in 16, where barriers averaged 0.9 eV. Three slower ones hadn't ended, and neither search can find a mechanism that wasn't among its routes.", "In our DFT code, a finer k-mesh moved barriers and reaction energies by under 0.01 eV on average (under 1%), and by 0.17 eV at most.", "Energies are electronic ones, extrapolated to no smearing, with no zero-point, thermal or entropy terms and no spin–orbit coupling. They hold for this slab and coverage, and the slab's size wasn't varied for this case."], "reacting_bonds": {"site_and_mechanism": "at an NH₂ bonded to one Si, with that group's own hydrogen, from a start that also touches an NH₂ bonded to one Si (as the search began, since a pair that it drew together doesn't meet on the path)", "bonds_to_form": ["H147–O167", "Sn160–N143"], "bonds_to_break": ["N143–H147"], "pairs_that_the_search_drew_together": ["Sn160–N134"], "bonds_free_to_break_or_stay": ["Sn160–O167"]}, "outcome": "One saddle was found on the path. The path's largest rise is from the path's start to the products apart.", "values": [{"quantity": "barrier", "definition": "The energy of the saddle less that of the path's start.", "eV": {"r²SCAN+rVV10": 0.68, "HSE06-D3(BJ)": 0.66, "rev-vdW-DF2": 0.59, "RPBE": 0.58, "ωB97M-V on a cluster": 0.76}, "agreement": "The slab's 3 methods with dispersion span 0.09 eV, or 13% of r²SCAN+rVV10's value.", "zero_point_term_to_add_eV": {"r²SCAN+rVV10": -0.12}}, {"quantity": "saddle's energy from the gas", "definition": "The energy of the saddle less that of the reactants apart. It's negative where the saddle lies below the gas's level.", "eV": {"r²SCAN+rVV10": -1.02, "HSE06-D3(BJ)": -0.96, "rev-vdW-DF2": -0.84, "RPBE": 0.66, "ωB97M-V on a cluster": -0.9}, "agreement": "The slab's 3 methods with dispersion agree on the sign, and span 0.18 eV, or 18% of r²SCAN+rVV10's value. RPBE, without dispersion, has the opposite sign to r²SCAN+rVV10."}, {"quantity": "reverse barrier", "definition": "The energy of the saddle less that of the path's end.", "eV": {"r²SCAN+rVV10": 0.28, "HSE06-D3(BJ)": 0.36, "rev-vdW-DF2": 0.27, "RPBE": 0.41, "ωB97M-V on a cluster": 0.49}, "agreement": "The slab's 3 methods with dispersion span 0.09 eV, or 32% of r²SCAN+rVV10's value.", "zero_point_term_to_add_eV": {"r²SCAN+rVV10": -0.1}}, {"quantity": "largest rise", "definition": "Each method's own largest rise from one state to a later one, between the reactants and the products, among the states that it calculated. In r²SCAN+rVV10 it's from the path's start to the products apart.", "eV": {"r²SCAN+rVV10": 1.12, "HSE06-D3(BJ)": 0.88, "rev-vdW-DF2": 0.92, "RPBE": 0.66, "ωB97M-V on a cluster": 0.94}, "agreement": "The slab's 3 methods with dispersion span 0.24 eV, or 21% of r²SCAN+rVV10's value.", "zero_point_term_to_add_eV": {"r²SCAN+rVV10": -0.08}}, {"quantity": "adsorption energy", "definition": "The energy of the path's start less that of the reactants apart. It's negative where the gas binds, before it reacts. Only places near the reacting sites were searched.", "eV": {"r²SCAN+rVV10": -1.7, "HSE06-D3(BJ)": -1.62, "rev-vdW-DF2": -1.43, "RPBE": 0.08, "ωB97M-V on a cluster": -1.65}, "agreement": "The slab's 3 methods with dispersion agree on the sign, and span 0.27 eV, or 16% of r²SCAN+rVV10's value. RPBE, without dispersion, has the opposite sign to r²SCAN+rVV10."}, {"quantity": "reaction energy", "definition": "The energy of the products apart less that of the reactants apart. It's negative where the step releases energy. The surface after was relaxed from this path's end, and may not be in its lowest form.", "eV": {"r²SCAN+rVV10": -0.58, "HSE06-D3(BJ)": -0.73, "rev-vdW-DF2": -0.51, "RPBE": 0.2, "ωB97M-V on a cluster": -0.72}, "agreement": "The slab's 3 methods with dispersion agree on the sign, and span 0.22 eV, or 38% of r²SCAN+rVV10's value. RPBE, without dispersion, has the opposite sign to r²SCAN+rVV10."}, {"quantity": "reaction energy to the lowest product found", "definition": "The same equation's energy, to the lowest product of a separate search over sites and conformers, which a learned potential proposed and DFT relaxed. No path to that product was calculated. This case's series take this value. Its route or site, before it relaxed: at an NH bonded to two Si, with that group's own hydrogen. In it N97 is bonded to Si86, Si70 and Sn160; Sn160 is bonded to O162, O177, O172, N97, N144 and N134. It's the lower of the two in r²SCAN+rVV10, but in rev-vdW-DF2 and RPBE the product of the plain reaction energy lies lower.", "eV": {"r²SCAN+rVV10": -0.72, "HSE06-D3(BJ)": -0.74, "rev-vdW-DF2": -0.45, "RPBE": 0.88}, "agreement": "The slab's 3 methods with dispersion agree on the sign, and span 0.29 eV, or 40% of r²SCAN+rVV10's value. RPBE, without dispersion, has the opposite sign to r²SCAN+rVV10."}, {"quantity": "reaction energy before anything leaves", "definition": "The energy of the path's end less that of the reactants apart.", "eV": {"r²SCAN+rVV10": -1.3, "HSE06-D3(BJ)": -1.32, "rev-vdW-DF2": -1.1, "RPBE": 0.25, "ωB97M-V on a cluster": -1.39}, "agreement": "The slab's 3 methods with dispersion agree on the sign, and span 0.22 eV, or 17% of r²SCAN+rVV10's value. RPBE, without dispersion, has the opposite sign to r²SCAN+rVV10."}, {"quantity": "desorption energy of what leaves", "definition": "The energy of the products apart less that of the path's end. It includes the surface's relaxation afterwards, and no barrier to it was searched for.", "eV": {"r²SCAN+rVV10": 0.72, "HSE06-D3(BJ)": 0.58, "rev-vdW-DF2": 0.6, "RPBE": -0.04, "ωB97M-V on a cluster": 0.67}, "agreement": "The slab's 3 methods with dispersion agree on the sign, and span 0.14 eV, or 19% of r²SCAN+rVV10's value. RPBE, without dispersion, has the opposite sign to r²SCAN+rVV10.", "zero_point_term_to_add_eV": {"r²SCAN+rVV10": -0.06}}], "rate_constants": {"about": "log₁₀ of rates in s⁻¹ over one saddle at one site, by harmonic transition-state theory. Each takes its method's energies, and r²SCAN+rVV10's quantum vibrations of the atoms that the zero-point terms cover, with those under 50 cm⁻¹ raised to that. The spread is that of the methods with dispersion. It isn't the whole error, since tunnelling, other paths, anharmonic motion and the other atoms' entropy are left out. None is given where a barrier is too low for the theory, or from a molecule that the method binds by under 3kT. They haven't been checked against measurements, and aren't rates of growth or etching.", "tables": [{"of": "From the path's start over the saddle. The molecule can desorb instead, so this doesn't rank gases by how readily they react. The products lie above this saddle, so the whole step can be far slower.", "rates": [{"celsius": 100, "log10_per_second": {"r²SCAN+rVV10": 5.2, "HSE06-D3(BJ)": 5.4, "rev-vdW-DF2": 6.3, "RPBE": null, "ωB97M-V on a cluster": 4.1}, "spread_in_decades": 2.2}, {"celsius": 200, "log10_per_second": {"r²SCAN+rVV10": 6.8, "HSE06-D3(BJ)": 7.0, "rev-vdW-DF2": 7.7, "RPBE": null, "ωB97M-V on a cluster": 5.9}, "spread_in_decades": 1.8}, {"celsius": 300, "log10_per_second": {"r²SCAN+rVV10": 7.9, "HSE06-D3(BJ)": 8.0, "rev-vdW-DF2": 8.6, "RPBE": null, "ωB97M-V on a cluster": 7.2}, "spread_in_decades": 1.4}, {"celsius": 400, "log10_per_second": {"r²SCAN+rVV10": 8.6, "HSE06-D3(BJ)": 8.7, "rev-vdW-DF2": 9.2, "RPBE": null, "ωB97M-V on a cluster": 8.0}, "spread_in_decades": 1.2}]}, {"of": "Backwards from the path's end over the saddle. The molecule can desorb instead, so this doesn't rank gases by how readily they react.", "rates": [{"celsius": 100, "log10_per_second": {"r²SCAN+rVV10": 9.8, "HSE06-D3(BJ)": 8.7, "rev-vdW-DF2": 10.0, "RPBE": null, "ωB97M-V on a cluster": 6.9}, "spread_in_decades": 3.1}, {"celsius": 200, "log10_per_second": {"r²SCAN+rVV10": 10.3, "HSE06-D3(BJ)": 9.5, "rev-vdW-DF2": 10.4, "RPBE": null, "ωB97M-V on a cluster": 8.0}, "spread_in_decades": 2.4}, {"celsius": 300, "log10_per_second": {"r²SCAN+rVV10": 10.6, "HSE06-D3(BJ)": 9.9, "rev-vdW-DF2": 10.7, "RPBE": null, "ωB97M-V on a cluster": 8.7}, "spread_in_decades": 2.0}, {"celsius": 400, "log10_per_second": {"r²SCAN+rVV10": 10.9, "HSE06-D3(BJ)": 10.3, "rev-vdW-DF2": 10.9, "RPBE": null, "ωB97M-V on a cluster": 9.3}, "spread_in_decades": 1.6}]}]}, "notes": ["HSE06-D3(BJ)'s exact exchange is on VASP's coarser grid (PRECFOCK = Fast). "], "states": {"about": "All of these are r²SCAN+rVV10's, unless a key names another method. An atom's number is its place in the cell, and a bonded neighbour is any atom within about 1.3 times the sum of the covalent radii, which at a saddle can be a mere contact. Energies count from the surface before the step, with any arriving gas far away. An imaginary wavenumber is from DFT's curvature along a direction that the optimiser's model gave, so its size is roughly a lower limit. Stiff vibrations are the harmonic ones above 1300 cm⁻¹, of the atoms around the reacting bonds alone. A slab's gap and edges are those of the whole thin slab at its k-points, surface states and underside included, so they aren't the material's own. Where a molecule has no bound empty level, its LUMO is a state of its box. The dipole is the whole cell's, and is positive where its positive end is on top. Bader's charges are from VASP's smooth valence density, in basins that critic2 found, and in tests lay up to 0.23 e from those of our DFT code (about 6% of Si's, and 10% of H's). ", "in_order": [{"state": "the surface before the step", "is": "a minimum", "lengths_Å": {"N143–H147": 1.01}, "stiff_vibrations_per_cm": [1524, 1529, 3501, 3502, 3601, 3602], "bonded_neighbours_Å": {"N134": "H140 1.01, H137 1.01, Si86 1.73", "N143": "H149 1.01, H147 1.01, Si89 1.73", "H147": "N143 1.01"}, "bader_charges_e": {"N134": -1.65, "N143": -1.66, "H147": 0.42}, "gap_eV": {"r²SCAN+rVV10": 3.7, "HSE06-D3(BJ)": 4.14}, "band_edges_from_the_vacuum_eV": {"r²SCAN+rVV10": {"highest_filled": -4.24, "lowest_empty": -0.54}, "HSE06-D3(BJ)": {"highest_filled": -4.87, "lowest_empty": -0.73}}, "dipole_e_Å": 0.75}, {"state": "the arriving gas", "is": "a molecule of SnC₄H₁₂O₄", "lengths_Å": {"Sn160–O167": 1.96}, "stiff_vibrations_per_cm": [1465, 1486, 1492, 2983, 3047, 3081], "bonded_neighbours_Å": {"Sn160": "O162 1.96, O172 1.96, O177 1.96, O167 1.96", "O167": "C166 1.43, Sn160 1.96"}, "bader_charges_e": {"Sn160": 2.38, "O167": -1.16}, "homo_lumo_gap_eV": {"r²SCAN+rVV10": 4.44, "HSE06-D3(BJ)": 5.65}}, {"state": "the path's start", "is": "a minimum", "energy_eV": -1.7, "lengths_Å": {"H147–O167": 2.28, "Sn160–N143": 2.18, "N143–H147": 1.02, "Sn160–N134": 3.89, "Sn160–O167": 2.03}, "bonded_neighbours_Å": {"N134": "H140 1.01, H137 1.02, Si86 1.71", "N143": "H147 1.02, H149 1.02, Si89 1.80, Sn160 2.18", "H147": "N143 1.02", "Sn160": "O172 1.98, O162 2.00, O177 2.01, O167 2.03, N143 2.18", "O167": "C166 1.41, Sn160 2.03"}, "bader_charges_e": {"N134": -1.7, "N143": -1.61, "H147": 0.48, "Sn160": 2.42, "O167": -1.21, "sum over the atoms from the gas": -0.21}, "gap_eV": {"r²SCAN+rVV10": 3.54, "HSE06-D3(BJ)": 4.43}, "dipole_e_Å": 0.26}, {"state": "the saddle", "is": "a saddle", "energy_eV": -1.02, "lengths_Å": {"H147–O167": 1.2, "Sn160–N143": 2.1, "N143–H147": 1.33, "Sn160–N134": 3.85, "Sn160–O167": 2.25}, "angles_deg": {"N143–H147–O167": 144, "Sn160–O167–H147": 72, "H147–N143–Sn160": 76, "O167–Sn160–N143": 67}, "imaginary_wavenumber_per_cm": 965, "bonded_neighbours_Å": {"N134": "H140 1.01, H137 1.02, Si86 1.72", "N143": "H149 1.03, H147 1.33, Si89 1.76, Sn160 2.10", "H147": "O167 1.20, N143 1.33", "Sn160": "O172 1.98, O162 1.99, O177 1.99, O167 2.25, N143 2.10", "O167": "H147 1.20, C166 1.43, Sn160 2.25"}, "bader_charges_e": {"N134": -1.67, "N143": -1.71, "H147": 0.56, "Sn160": 2.38, "O167": -1.2}, "gap_eV": {"r²SCAN+rVV10": 3.08, "HSE06-D3(BJ)": 4.02}, "dipole_e_Å": 0.56}, {"state": "the path's end", "is": "a minimum", "energy_eV": -1.3, "lengths_Å": {"H147–O167": 0.97, "Sn160–N143": 2.0, "N143–H147": 2.8, "Sn160–N134": 4.05, "Sn160–O167": 2.43}, "bonded_neighbours_Å": {"N134": "H140 1.01, H137 1.01, Si86 1.72", "N143": "H149 1.02, Si89 1.73, Sn160 2.00", "H147": "O167 0.97", "Sn160": "O172 1.98, O162 1.98, O177 2.00, O167 2.43, N143 2.00", "O167": "H147 0.97, C166 1.43, Sn160 2.43"}, "bader_charges_e": {"N134": -1.67, "N143": -1.75, "H147": 0.68, "Sn160": 2.37, "O167": -1.25}, "gap_eV": {"r²SCAN+rVV10": 3.2, "HSE06-D3(BJ)": 4.07}, "dipole_e_Å": 0.69}, {"state": "the surface after the step", "is": "a minimum", "lengths_Å": {"Sn160–N143": 1.99, "Sn160–N134": 3.74}, "stiff_vibrations_per_cm": [1538, 3357, 3442, 3561], "bonded_neighbours_Å": {"N134": "H140 1.01, H137 1.02, Si86 1.73", "N143": "H149 1.02, Si89 1.74, Sn160 1.99", "Sn160": "O172 1.97, O177 1.98, O162 1.99, N143 1.99"}, "bader_charges_e": {"N134": -1.68, "N143": -1.72, "Sn160": 2.3}, "gap_eV": {"r²SCAN+rVV10": 2.77, "HSE06-D3(BJ)": 3.74}, "band_edges_from_the_vacuum_eV": {"r²SCAN+rVV10": {"highest_filled": -4.35, "lowest_empty": -1.58}, "HSE06-D3(BJ)": {"highest_filled": -4.94, "lowest_empty": -1.2}}, "dipole_e_Å": 0.66}, {"state": "the leaving gas", "is": "a molecule of CH₄O", "lengths_Å": {"H147–O167": 0.96}, "stiff_vibrations_per_cm": [1367, 1467, 1488, 1501, 2983, 3037, 3109, 3797], "bonded_neighbours_Å": {"H147": "O167 0.96", "O167": "H147 0.96, C166 1.42"}, "bader_charges_e": {"H147": 0.61, "O167": -1.17}, "homo_lumo_gap_eV": {"r²SCAN+rVV10": 6.38, "HSE06-D3(BJ)": 7.05}}]}, "structures": {"about": "Positions in Å of the reacting groups and the atoms that hold them, with the vacuum along +z. The slab is periodic in its plane, so two bonded atoms may be printed a cell apart. The minima and saddles are r²SCAN+rVV10's.", "the path's start": "Si86 1.53 9.79 13.04; Si89 3.87 11.60 12.95; N134 2.06 8.97 14.44; H137 2.00 9.50 15.31; H140 1.76 8.01 14.56; N143 4.47 12.47 14.41; H147 4.23 13.46 14.37; H149 5.49 12.44 14.39; Sn160 3.66 11.94 16.37; C161 0.99 11.46 17.64; O162 2.00 10.91 16.82; H163 1.27 11.43 18.70; H164 0.08 10.86 17.51; H165 0.75 12.50 17.38; C166 2.44 14.58 17.15; O167 2.73 13.71 16.07; H168 3.09 15.47 17.11; H169 2.60 14.11 18.13; H170 1.39 14.91 17.10; C171 5.68 11.81 18.53; O172 4.72 12.63 17.90; H173 6.34 11.30 17.81; H174 6.30 12.45 19.17; H175 5.22 11.04 19.17; C176 4.52 9.07 16.80; O177 4.67 10.24 16.01; H178 4.42 8.20 16.13; H179 3.62 9.11 17.43; H180 5.39 8.92 17.44", "the saddle": "Si86 1.53 9.80 13.03; Si89 3.89 11.61 12.99; N134 2.04 8.98 14.45; H137 1.92 9.51 15.30; H140 1.72 8.02 14.55; N143 4.47 12.44 14.43; H147 3.93 13.53 14.99; H149 5.48 12.59 14.34; Sn160 3.88 11.78 16.33; C161 1.31 12.10 17.70; O162 1.98 11.33 16.71; H163 1.74 11.93 18.70; H164 0.26 11.78 17.72; H165 1.35 13.17 17.48; C166 4.09 14.98 16.62; O167 3.37 13.94 15.96; H168 5.17 14.76 16.67; H169 3.72 15.08 17.65; H170 3.95 15.92 16.08; C171 5.55 11.48 18.72; O172 4.85 12.42 17.93; H173 6.24 10.87 18.13; H174 6.13 12.04 19.47; H175 4.87 10.80 19.26; C176 4.22 8.84 16.90; O177 4.63 9.95 16.14; H178 4.20 7.95 16.25; H179 3.22 8.96 17.34; H180 4.93 8.65 17.72", "the path's end": "Si86 1.54 9.80 13.03; Si89 3.90 11.62 13.00; N134 2.07 8.98 14.44; H137 2.05 9.53 15.28; H140 1.73 8.04 14.59; N143 4.37 12.61 14.35; H147 3.25 14.90 15.50; H149 5.33 12.93 14.25; Sn160 3.93 12.09 16.22; C161 1.45 12.41 17.80; O162 2.06 11.70 16.74; H163 2.10 12.50 18.68; H164 0.54 11.87 18.10; H165 1.15 13.43 17.49; C166 3.65 15.36 17.36; O167 3.29 14.43 16.34; H168 4.68 15.72 17.21; H169 3.60 14.84 18.32; H170 2.96 16.21 17.35; C171 5.82 11.90 18.47; O172 4.99 12.79 17.75; H173 6.41 11.24 17.82; H174 6.51 12.50 19.07; H175 5.24 11.26 19.15; C176 4.23 9.17 17.02; O177 4.60 10.21 16.14; H178 4.18 8.23 16.46; H179 3.24 9.33 17.48; H180 4.96 9.05 17.83"}, "run_times": ["search for the step's paths with the learned potential PET-MAD and D3(BJ) (180 atoms): 9,974 s on 16 vCPUs (AMD EPYC).", "first guesses at the step's saddles with the learned potential PET-MAD and D3(BJ) (180 atoms): 932 s on 16 vCPUs (AMD EPYC).", "searches for saddles and their ends with a learned potential, and not DFT, 3 runs (180 atoms): 47 to 594 s each on one shared H100.", "relaxations with a learned potential, and not DFT, 2 runs (174 to 180 atoms): 53 to 104 s each on one shared H100.", "checks of the proposed structures with the learned potential PET-MAD and D3(BJ), 2 runs (180 atoms): 58 to 665 s each on 8 vCPUs (AMD EPYC, Intel Xeon).", "search for the lowest product with the learned potential PET-MAD and D3(BJ) (180 atoms): 711 s on 16 vCPUs (Intel Xeon).", "single points of a molecule or a capped cluster in HSE06-D3(BJ), ωB97M-V, r²SCAN+rVV10, in a triple-zeta basis, in PySCF, 3 runs (6 to 21 atoms): 24 to 188 s each on 8 vCPUs (AMD EPYC, Intel Xeon).", "single points of a molecule or a capped cluster in HSE06-D3(BJ), ωB97M-V, r²SCAN+rVV10, in a triple-zeta basis, in PySCF, 4 runs (29 to 35 atoms): 239 to 447 s each on 16 vCPUs (AMD EPYC)."]}